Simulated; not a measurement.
{"formula": "RuIrF6", "space_group": "R-3", "property": "band gap and magnetic moments under pressure", "method": {"name": "r²SCAN, from cells of slightly less and more volume with the shape and atoms relaxed, at 0 K", "program": "dft", "known_error": "In our tests of r²SCAN on nine mostly stiff crystals without moments, the gap's dE/d ln V was on average 1.0 eV from the measured one and its dE/dP 7 meV per GPa, though a soft crystal's error per GPa can be many times that, and those tests say nothing of a magnet's slopes."}, "notes": ["The slopes leave out spin–orbit coupling, which can change them.", "The remaining notes are on the crystal's structure and ground state.", "The magnetic orders were compared without spin–orbit coupling, which is strong on Ru, and can change which is lowest.", "r²SCAN can choose the wrong magnetic order, or give one to a crystal that really has none."], "caution": "Some of these results are doubtful; see the notes after them.", "values": {"gap_slope_with_pressure_meV_per_GPa": -3.7, "gap_slope_with_log_volume_eV": 0.22, "least_direct_gap_slope_with_log_volume_eV": 0.46, "log_moment_slope_with_log_volume": 0.18, "hydrostatic_bulk_modulus_GPa": 59.3}, "structure": {"cell": {"a": 4.968, "c": 13.674}, "sites": [["Ru", "3a", 0, 0, 0], ["Ir", "3b", 0, 0, 0.5], ["F", "18f", 0.0036, 0.3388, 0.7511]], "relaxed_in": "r²SCAN", "starting_structure": "a calculated one from the Alexandria database"}, "ground_state": {"method": "r²SCAN", "program": "dft", "energy_above_hull_meV_per_atom": 20, "band_gap_eV": 0.68, "band_gap_with_spin_orbit_eV": 0.62, "magnetic_order": "ferromagnetic", "kind_of_order_is_decided_in_this_method": false}, "notes_on_the_results": {"notes": ["With 2% less and more volume (steps of 0.02 in ln V), and the shape and atoms relaxed, in the same magnetic order, the pressure changes by +1.27 and −1.10 GPa, which is a bulk modulus of 59.3 GPa. Each 1% of volume changes a by 0.44% and c by 0.12%.", "The r²SCAN gap changes by −5 meV when squeezed and by +4 meV when stretched, so dE/d ln V is 0.22 eV and dE/dP is −3.7 meV per GPa.", "The least direct gap changes by −10 meV when squeezed and by +8 meV when stretched, so its dE/d ln V is 0.46 eV and its dE/dP is −7.7 meV per GPa.", "The integral of the spin density's size, which is 0.14 μB per atom, changes by −0.35% when squeezed and by +0.38% when stretched, so d ln m/d ln V is 0.18. The net moment doesn't change.", "A slope of under 1 eV in the volume is within the method's error, so even its sign is unsure.", "The remaining notes are on the crystal's structure and ground state.", "The magnetic order is undecided, since the lowest states are too close to rank with confidence.", "Without a U, the gap in r²SCAN of a compound with moments on an open d shell can be several times too narrow."]}, "run_times": {"this_property": ["r²SCAN relaxation in a fixed cell, 7 runs (8 atoms, 432 k-points, spin-polarised): from 7 s (1 step) to 13 s (4 steps) on 16 vCPUs (AMD EPYC), summing to 72 s.", "r²SCAN single point with band energies, 3 runs (8 atoms, 432 k-points, bands at 44 k-points, spin-polarised): 7 to 8 s each on 16 vCPUs (AMD EPYC), summing to 22 s.", "Together these used 25 vCPU-minutes."]}}